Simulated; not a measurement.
{"compound": "Al2(NEt2)2H4", "formula": "C8H24Al2N2", "g_per_mol": 202.3, "ligands_with_charges_guessed_from_their_bond_lengths": {"NEt2": "CC[N-]CC, bound by 1 N to 2 metal atoms", "H": "[H-], bound by 1 H"}, "crystal": "The start is a measured structure (at 293 K, Bernert et al., 2016, doi:10.1107/S2052520616000093; COD 2108351). As it's used here, it's in P2_1/c and is made of molecules, with 2 C8H24Al2N2 in a primitive cell.", "method": "Plane-wave PAW DFT in VASP 6.6.1, at 520 eV, without spin–orbit coupling. rev-vdW-DF2 relaxed the crystal, with its cell and in its starting symmetry unless a mode at Γ proved clearly unstable, and the free molecule. r²SCAN-D4, r²SCAN+rVV10 and, in all but the dearest crystals, PBE0-D4 are single points on those structures. The compound is taken to stay this crystal and to evaporate whole: melting, other crystal forms, the loss of a ligand and decomposition weren't calculated, so a value doesn't show that it can be sublimed. Each molecule is in a cube that keeps it over 9 Å from its images, with a dipole correction. The crystal's k-mesh is 3×2×2 for its energies, in a primitive cell of 7.0×7.2×12.8 Å. PBE0's exact exchange is cut off at 7 Å in both phases. No other size of molecule was tried in the vapour. Every method shares rev-vdW-DF2's harmonic vibrations. The crystal has no thermal expansion or disorder, which overstates the entropy of sublimation and the pressure. The gas is ideal, with one conformer and any mirror image. Above its melting point the real pressure is the liquid's, which is lower. The vibrations come from finite differences, of 0.007 Å in the gas and 0.015 Å in the crystal, in a cell of 288 atoms at one k-point, with Phonopy and no dipole–dipole correction. Imaginary modes count as real, and none as under 8 cm⁻¹. By our own approximation, each group that can turn has a weak further spring, so that its entropy tends to a free rotor's and doesn't grow without limit.", "known_errors": ["In a check against measurements, rev-vdW-DF2 met our marks for enthalpies and temperatures, but missed our mark for changes between like compounds. They're mostly halides, carbonyls, cyclopentadienyls and β-diketonates, with no amide or alkoxide. Some vibrations, single points and gases' shapes were redone after its first scores.", "On 69 measured crystals the enthalpy's mean error was 13% in rev-vdW-DF2, 13% in r²SCAN-D4, 19% in r²SCAN+rVV10 and 11% in PBE0-D4, with biases of +8%, +3%, +17% and +3%. Part of that is the measurements', as two of one compound differ by 13% on average, in the 39 that have several. In rev-vdW-DF2 the change between 92 like pairs was off by 14 kJ/mol (81% of its mean size), with the right sign in 40 of the 53 changes of 10 kJ/mol or more.", "On 29, the kelvins at which a measured pressure is reached were off by 8%, 12%, 8% and 12%, in that order of methods, and the pressures by a mean 1.0, 1.6, 1.0 and 1.7 powers of ten. For the 16 metal-organics, hypothetical packings included, log10 of the calculated pressure over the measured one averaged +1.2, +1.9, +0.1 and +2.4, and 9 M(acac)3's entropies of sublimation were 12 to 20% too high, which r²SCAN+rVV10's high enthalpies offset.", "Hypothetical packings were off by 24% in 25 enthalpies and 15% in 6 temperatures, in rev-vdW-DF2. The worst temperature, ZrBr4's, was off by -44%.", "A second DFT program, our DFT code, repeated 44 early crystals' static energies on the same structures. It differed by a mean 1.5% in r²SCAN+rVV10, but was always lower in rev-vdW-DF2: by 4 to 7% for compounds with carbon, and by up to 18% for halides.", "In small crystals, 680 eV (six tested) or finer grids (five) moved the static energies by 0.6% at most. Another 3 Å on the least vacuum and the mesh's least repeat (eleven) moved them by up to 0.3%, or 2% in SbI3. A larger cell for the vibrations moved six crystals' entropies by up to 1.6%, and their lowest optical modes by up to 7%, but in 39 whose first cell had forces of over 0.04 eV/Å it moved the entropy by up to 6%, and in 17 of those a low mode by 10 to 58%. ", "For a random 30 early molecules of over 35 atoms, a longer search of the gas's shapes, from another seed, gained at most 0.6 kJ/mol (0.3% of the static energy). "], "spin": {"net_unpaired_electrons": "0", "about": "No other spin of the crystal's own molecule was calculated. The monomer's spin was chosen separately."}, "sublimation": [{"change": "Al2(NEt2)2H4, crystal → Al2(NEt2)2H4, gas", "static_energy_kJ_per_mol": {"rev-vdW-DF2": 97.4, "r²SCAN-D4": 83.2, "r²SCAN+rVV10": 93.1, "PBE0-D4": 84.1, "range": "14.2 kJ/mol, 16% of their mean size"}, "enthalpy_at_298_K_kJ_per_mol": {"rev-vdW-DF2": 93.5, "r²SCAN-D4": 79.4, "r²SCAN+rVV10": 89.2, "PBE0-D4": 80.2, "range": "14.1 kJ/mol, 16% of their mean size"}, "entropy_at_298_K_and_1_bar_J_per_mol_K": 202, "zero_point_change_kJ_per_mol": -1.8}, {"change": "1/2 Al2(NEt2)2H4, crystal → AlC4H12N (the monomer), gas", "static_energy_kJ_per_mol": {"rev-vdW-DF2": 160.9, "r²SCAN-D4": 165.3, "r²SCAN+rVV10": 172.0, "PBE0-D4": 165.0, "range": "11.1 kJ/mol, 7% of their mean size"}, "enthalpy_at_298_K_kJ_per_mol": {"rev-vdW-DF2": 154.7, "r²SCAN-D4": 159.1, "r²SCAN+rVV10": 165.8, "PBE0-D4": 158.8, "range": "11.1 kJ/mol, 7% of their mean size"}, "entropy_at_298_K_and_1_bar_J_per_mol_K": 208, "zero_point_change_kJ_per_mol": -6.8}], "vapour_pressure_over_the_crystal": {"°C": [25, 50, 100, 150], "log10_Pa": {"r²SCAN-D4": [1.6, 2.7, 4.4, 5.7], "r²SCAN+rVV10": [-0.1, 1.1, 3.0, 4.5], "PBE0-D4": [1.5, 2.6, 4.3, 5.6]}, "K_at_which_it_is_133_Pa_(1_Torr)": {"rev-vdW-DF2": 365, "r²SCAN-D4": 309, "r²SCAN+rVV10": 348, "PBE0-D4": 312, "range": "56 K, 17% of their mean size"}, "share_of_the_molecules_there": {"Al2(NEt2)2H4": {"rev-vdW-DF2": 1.0, "r²SCAN-D4": 1.0, "r²SCAN+rVV10": 1.0, "PBE0-D4": 1.0}, "AlC4H12N (the monomer)": {"rev-vdW-DF2": 3.9e-09, "r²SCAN-D4": 7.4e-14, "r²SCAN+rVV10": 6.8e-12, "PBE0-D4": 1.6e-13}}}, "parts_of_the_first_static_energy_kJ_per_mol": {"parting_the_rigid_molecules_in_rev-vdW-DF2": 98.9, "their_relaxing_in_the_gas_in_rev-vdW-DF2": -1.5, "the_D4_term_of_r²SCAN-D4": 51.9, "the_D4_term_of_PBE0-D4": 82.9}, "in_rev-vdW-DF2": {"mean_bonds_Å": {"measured": {"Al–N": 1.933}, "relaxed_crystal": {"Al–N": 1.969}, "gas": {"Al–N": 1.975}}, "crystal": {"density_g_per_cm3": 1.03, "short_contacts_between_molecules_Å": {"H···H": 2.18, "C···H": 2.94, "C···C": 3.97, "Al···C": 4.18}, "lowest_optical_modes_at_Γ_cm-1": "18 42 47 49 52 59 65 68 81 84 85 94", "space_group": "P2_1/c", "hall_symbol": "-P 2ybc", "cell_Å_and_degrees": [7.225, 12.836, 7.042, 90.0, 92.546, 90.0], "fractional_sites": "Al 0.8836 0.0631 0.8874; N 0.1345 0.0059 0.8643; C 0.2724 0.1546 0.6806; C 0.3411 0.8755 0.7067; C 0.2774 0.0902 0.8628; C 0.1533 0.9294 0.7058; H 0.3742 0.2183 0.6956; H 0.1344 0.1897 0.6520; H 0.3075 0.1080 0.5559; H 0.3698 0.8342 0.8425; H 0.4551 0.9305 0.6848; H 0.3406 0.8173 0.5920; H 0.4171 0.0563 0.8879; H 0.2536 0.1414 0.9851; H 0.1271 0.9687 0.5677; H 0.0432 0.8704 0.7181; H 0.7386 0.0132 0.7337; H 0.8978 0.1866 0.9173"}, "gas": {"Al2(NEt2)2H4": {"search": "The learned potential OrbMol-v2 relaxed 32 shaken starts, with any groups turned, and no other isomer tried. DFT relaxed the shape that it has in the crystal's start, and the potential's lowest. They ended within 0.3 kJ/mol.", "ligand_atoms_at_bonding_distance": "Al has 2 H and 2 N (×2)", "dipole_D": 0.0, "symmetry_within_0.3_Å": {"symmetry_number": 2}, "lowest_modes_cm-1": "8 87 91 108 116 129 158 168 175 196 218 233", "structure_Å": "Al -0.751 -0.606 -1.011; Al 0.751 0.606 1.011; N 1.024 -0.925 -0.207; N -1.024 0.925 0.207; C 2.265 -1.800 -2.238; C 2.413 -2.425 1.295; C -2.265 1.800 2.238; C -2.413 2.425 -1.295; C 2.145 -0.715 -1.173; C 1.117 -2.230 0.516; C -2.145 0.715 1.173; C -1.117 2.230 -0.516; H 3.053 -1.529 -2.956; H 1.323 -1.910 -2.799; H 2.529 -2.778 -1.809; H 2.569 -1.605 2.014; H 3.292 -2.480 0.635; H 2.367 -3.366 1.863; H -3.053 1.529 2.956; H -1.323 1.910 2.799; H -2.529 2.778 1.809; H -2.569 1.605 -2.014; H -3.292 2.480 -0.635; H -2.367 3.366 -1.863; H 3.099 -0.615 -0.626; H 1.972 0.258 -1.662; H 0.975 -3.064 -0.196; H 0.263 -2.276 1.211; H -3.099 0.615 0.626; H -1.972 -0.258 1.662; H -0.975 3.064 0.196; H -0.263 2.276 -1.211; H -1.754 -1.798 -0.645; H -0.572 -0.072 -2.511; H 1.754 1.798 0.645; H 0.572 0.072 2.511"}, "AlC4H12N (the monomer)": {"search": "The learned potential OrbMol-v2 relaxed 40 shaken starts, with its groups turned and its ligands swung about the metal. DFT relaxed the shape that it has in the crystal's start, and the potential's lowest. They ended within 0.3 kJ/mol.", "net_unpaired_electrons": 0, "ligand_atoms_at_bonding_distance": "Al has 2 H and 1 N", "dipole_D": 1.25, "symmetry_within_0.3_Å": {"symmetry_number": 2, "is_chiral": true}, "lowest_modes_cm-1": "45 92 168 201 223 248 299 314 378 481 527 553", "structure_Å": "Al 1.448 -1.274 0.400; N 0.135 -0.119 0.037; C -0.798 1.761 1.425; C -1.314 0.097 -2.008; C 0.226 1.302 0.384; C -1.105 -0.529 -0.627; H 1.217 -2.792 -0.015; H 2.748 -0.698 1.111; H -0.629 2.818 1.684; H -0.712 1.160 2.344; H -1.831 1.673 1.055; H -0.461 -0.128 -2.668; H -1.424 1.191 -1.954; H -2.227 -0.304 -2.473; H 0.129 1.929 -0.523; H 1.241 1.488 0.774; H -1.980 -0.300 0.011; H -1.083 -1.627 -0.731"}}}, "doubts": ["Some of these results are doubtful; see the notes after them."], "notes_on_the_results": {"doubts": ["Free Al2(NEt2)2H4 has 1 mode under 15 cm⁻¹ in size. Unless it's only a group's turning, such a mode swings too far in the harmonic model, and each may overstate the pressure two to four times."]}, "run_times": ["r²SCAN single point on a molecule, to choose its spin, in VASP, 2 runs (18 to 36 atoms): 28 to 58 s each on 16 vCPUs (AMD EPYC).", "rev-vdW-DF2 relaxation of a crystal and its cell in VASP (72 atoms): 240 s on 16 vCPUs (AMD EPYC).", "rev-vdW-DF2 force constants of a crystal by finite differences in VASP, 5 runs (288 atoms): 1,981 to 2,357 s each on 32 vCPUs (AMD EPYC, Intel Xeon).", "phonons and free energies from the force constants, in Phonopy (72 atoms): 8 s on 4 vCPUs (Intel Xeon).", "single points on a crystal, up to r²SCAN+rVV10, in VASP (72 atoms): 162 s on 16 vCPUs (AMD EPYC).", "single points on a crystal, up to PBE0, in VASP (72 atoms): 958 s on 16 vCPUs (AMD EPYC).", "rev-vdW-DF2 single point on a molecule in its crystal's shape, in VASP (36 atoms): 109 s on 16 vCPUs (Intel Xeon).", "a search of a molecule's shapes, with the learned potential OrbMol-v2, 2 runs (18 to 36 atoms): 51 to 86 s each on 8 vCPUs (AMD EPYC).", "rev-vdW-DF2 relaxation of a molecule in VASP, 4 runs (18 to 36 atoms): 206 to 440 s each on 16 vCPUs (AMD EPYC).", "rev-vdW-DF2 force constants of a molecule by finite differences in VASP, 3 runs (18 to 36 atoms): 1,002 to 1,728 s each on 16 vCPUs (AMD EPYC).", "single points on a molecule, up to r²SCAN+rVV10, in VASP, 2 runs (18 to 36 atoms): 147 to 208 s each on 16 vCPUs (AMD EPYC).", "single points on a molecule, up to PBE0, in VASP, 2 runs (18 to 36 atoms): 104 to 126 s each on 16 vCPUs (AMD EPYC, Intel Xeon)."]}